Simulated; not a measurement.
{"material": "amorphous Zr₆₃Bi₂₆Nb₆Ta₅ oxide", "family": "optical oxide films and glasses", "design": {"base": "Zr", "second": "Bi", "second_percent": 26, "third": "Nb", "third_percent": 6, "fourth": "Ta", "fourth_percent": 5}, "nominal_atomic_percent": {"Bi": 8.89, "Nb": 2.05, "O": 65.81, "Ta": 1.71, "Zr": 21.54}, "method": "The learned potential PET-MAD-S 1.6 cooled 6 melts of about 98 atoms (starting temperature 4000 to 4300 K) at 87 to 95 K/ps, with its pressure corrected to DFT's, to 45% of their starting temperature, and then to 300 K in a few ps. r²SCAN+rVV10 then relaxed each glass's atoms and volume at 0 K. Springs kept the hot anions from pairing. So fast a quench leaves more disorder than a real glass has, and the composition may really crystallise or unmix. VASP then calculated the cells in r²SCAN+rVV10 at one k-point, without spin. A cell counts as relaxed if no force is over 0.15 eV/Å. A learned potential proposes how the ions follow a strain or a field, and directions in which it slides are pinned. That can leave one cell's modulus a fifth too high. The moduli are Voigt's averages, an upper bound. Neighbours are counted within 1.32 times the cation's usual distance to its three nearest anions, and their means are over the cations. The mean bond length averages each kind of bond's median. The formation energy is from the elements' crystals and molecules, whose runs had their own cutoff and k-meshes, with no correction. The electrons' responses are plain r²SCAN's. ε∞ and the Born charges are from our DFT code, by perturbation theory on a 3×3×3 mesh, and the ions' part of κ from its r²SCAN+rVV10 forces at one k-point. For the charges and the ions' part, our DFT code first relaxed each cell's atoms and volume again, in r²SCAN+rVV10. ε∞, the other values and any relaxed structure shown are of the cells as VASP had relaxed them. The spectrum is VASP's, of independent electrons on a 2×2×2 mesh, with the empty bands raised by HSE06's shift. Tauc's line is fitted where α is 30,000 to 200,000 per cm, and no gap is given where it ends well below the cells' lowest transitions. The index is at 633 nm, from our DFT code's ε∞, with that spectrum's dispersion.", "check_against_measurements": {"summary": "Against measurements on dense films and bulk glasses of oxides and oxynitrides, this method's mean error, and its root-mean-square error in a change, were: density 1% low and 5% (45 cases); Young's modulus 18% low and 21% (29 cases); index 1% high and 3% (34 cases); dielectric constant κ 3% low and 37% (76 cases); Tauc gap 13% low and 23% (31 cases, and 1 with no value). Over amorphous materials of all sorts, they were 1% high and 2% for 50 bond lengths, and 1% high and 13% for 53 coordination numbers. No formation energy or thermal conductivity was compared. Those cases had ε∞, the Born charges and the forces from VASP, so the index and κ with our DFT code's haven't been compared with measurements.", "properties": {"density": {"bar": "met", "least_change_taken_as_resolved": "12%"}, "Young's modulus": {"bar": "missed, with an error in a change of 21% (23% among films), against a bar of 11% and 64% for predicting no change", "least_change_taken_as_resolved": "26%"}, "refractive index": {"bar": "missed, with an error in a change of 4.1% among films, against a bar of 3.5% and 19% for predicting no change", "least_change_taken_as_resolved": "7%"}, "dielectric constant κ": {"bar": "missed, with an error in a change of 37% (45% among films), against a bar of 15% and 90% for predicting no change", "least_change_taken_as_resolved": "57%"}, "Tauc gap": {"bar": "missed, with an error in a change of 23%, against a bar of 9% and 39% for predicting no change", "least_change_taken_as_resolved": "26%"}, "mean bond length": {"bar": "missed, with an error in a change of 2.7% among films, against a bar of 2% and 22% for predicting no change", "least_change_taken_as_resolved": "4%"}, "mean coordination number": {"bar": "missed, with an error in a change of 13% (15% among films), against a bar of 10% and 69% for predicting no change", "least_change_taken_as_resolved": "17%"}}}, "known_limit": "In the comparison with measurements, five of nine films with much La or Zr had a calculated κ of 1.6 to 1.8 times the measured one, though two of LaLuO₃ had a third too little. So a rise in κ that comes from adding either may not be real.", "density_g_per_cm3": {"mean": 6.523, "standard_error": 0.043, "cells": 6}, "youngs_modulus_gpa": {"mean": 109.706, "standard_error": 3.883, "cells": 6}, "refractive_index": {"mean": 2.281, "standard_error": 0.015, "cells": 4}, "static_dielectric_constant": {"mean": 27.385, "standard_error": 1.142, "cells": 4}, "tauc_gap_ev": {"mean": 4.024, "standard_error": 0.071, "cells": 4}, "mean_coordination": {"mean": 6.194, "standard_error": 0.064, "cells": 6}, "mean_bond_length_angstrom": {"mean": 2.166, "standard_error": 0.005, "cells": 6}, "formation_energy_ev_per_atom": {"mean": -3.043, "standard_error": 0.017, "cells": 6}, "reuss_lower_bound_on_youngs_modulus_gpa": 101.407, "neighbours": {"Bi": {"O": {"number": 5.673, "median_distance_angstrom": 2.331}}, "Nb": {"O": {"number": 5.75, "median_distance_angstrom": 1.998}}, "O": {"Bi": {"number": 0.762, "median_distance_angstrom": 2.331}, "Nb": {"number": 0.178, "median_distance_angstrom": 1.998}, "Ta": {"number": 0.15, "median_distance_angstrom": 1.958}, "Zr": {"number": 2.127, "median_distance_angstrom": 2.136}}, "Ta": {"O": {"number": 5.8, "median_distance_angstrom": 1.958}}, "Zr": {"O": {"number": 6.48, "median_distance_angstrom": 2.136}}}, "spectrum": {"note": "Near and below the gap it includes the defect states that so fast a quench leaves.", "photon_energy_ev": [3.0, 3.5, 4.0, 4.5, 5.0, 5.5, 6.0, 6.5, 7.0], "epsilon_2": [0.0, 0.0, 0.052, 0.36, 1.538, 2.806, 4.637, 5.989, 6.768]}, "notes_on_the_results": {"remarks": ["HSE06's highest filled and lowest empty levels at Γ, which may be a defect's, lie 3.62, 4.29, 4.30, 4.18 eV apart in the cells. It puts the six levels on each side of the gap 0.90 eV further apart, on average, than r²SCAN does.", "Tauc's line is fitted to the cells' mean r²SCAN spectrum of independent electrons, raised by that much, where α is 30,000 to 200,000 cm⁻¹. α first reaches 10,000 cm⁻¹ at 4.30 eV and 100,000 cm⁻¹ at 4.85 eV.", "The cells' own indices are 2.267, 2.266, 2.326, 2.264, and those cells' mean density is 6.535 g/cm³."]}, "run_times": ["r²SCAN response to a field in our DFT code, 8 runs (96 to 102 atoms): 33 to 47 s each on one H100.", "r²SCAN+rVV10 relaxation in our DFT code, 4 runs (96 to 102 atoms): 49 to 242 s each on 8 vCPUs (AMD EPYC, Intel Xeon).", "r²SCAN+rVV10 force constants in our DFT code, along moves proposed by the learned potential PET-MAD-S 1.6, 4 runs (96 to 102 atoms): 185 to 226 s each on 8 vCPUs (AMD EPYC)."]}